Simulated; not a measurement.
{"formula": "HgCr2O7", "space_group": "P3_2", "property": "band gap under pressure", "method": {"name": "r²SCAN+rVV10, from cells of slightly less and more volume with the shape and atoms relaxed, at 0 K", "program": "dft", "known_error": "In our tests of r²SCAN on nine mostly stiff crystals without moments, the gap's dE/d ln V was on average 1.0 eV from the measured one and its dE/dP 7 meV per GPa, though a soft crystal's error per GPa can be many times that."}, "notes": ["Its molecules, chains or layers are only weakly bound to one another, so the modulus, and any slope per GPa, is rough.", "The slopes leave out spin–orbit coupling, which can change them.", "The remaining notes are on the crystal's structure and ground state.", "The gap in r²SCAN+rVV10 is typically 20 to 30% too narrow, by our tests."], "structure": {"cell": {"a": 7.074, "c": 9.483}, "sites": [["Hg", "3a", 0.0299, 0.2453, 0], ["Cr", "3a", 0.0782, 0.4314, 0.6664], ["Cr", "3a", 0.4032, 0.0892, 0.6721], ["O", "3a", 0.0314, 0.3116, 0.4996], ["O", "3a", 0.0315, 0.2363, 0.7856], ["O", "3a", 0.034, 0.244, 0.2145], ["O", "3a", 0.2988, 0.6758, 0.009], ["O", "3a", 0.4541, 0.3885, 0.9777], ["O", "3a", 0.4655, 0.3935, 0.3605], ["O", "3a", 0.4809, 0.341, 0.676]], "relaxed_in": "r²SCAN+rVV10", "starting_structure": "a calculated one from the Materials Project"}, "values": {"gap_slope_with_pressure_meV_per_GPa": -63.5, "gap_slope_with_log_volume_eV": 2.09, "least_direct_gap_slope_with_log_volume_eV": 1.12, "hydrostatic_bulk_modulus_GPa": 33.0}, "ground_state": {"method": "r²SCAN+rVV10", "program": "dft", "energy_above_hull_meV_per_atom": 13, "band_gap_eV": 2.14, "band_gap_with_spin_orbit_eV": 2.11, "magnetic_order": "none"}, "notes_on_the_results": {"notes": ["With 2% less and more volume (steps of 0.02 in ln V), and the shape and atoms relaxed, the pressure changes by +0.72 and −0.60 GPa, which is a bulk modulus of 33.0 GPa. Each 1% of volume changes a by 0.46% and c by 0.07%.", "The r²SCAN+rVV10 gap changes by −44 meV when squeezed and by +40 meV when stretched, so dE/d ln V is 2.09 eV and dE/dP is −63.5 meV per GPa.", "The least direct gap changes by −25 meV when squeezed and by +20 meV when stretched, so its dE/d ln V is 1.12 eV and its dE/dP is −34.0 meV per GPa."]}, "run_times": {"this_property": ["r²SCAN+rVV10 relaxation in a fixed cell, 5 runs (30 atoms, 108 k-points): from 20 s (1 step) to 82 s (7 steps) on 16 vCPUs (AMD EPYC), summing to 3.8 min.", "r²SCAN+rVV10 single point with band energies, 3 runs (30 atoms, 24 k-points, bands at 22 k-points): 11 to 15 s each on 16 vCPUs (AMD EPYC), summing to 39 s.", "Together these used 71 vCPU-minutes."]}}